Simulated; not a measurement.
{"formula": "BiCu3S4", "space_group": "I-42m", "property": "vacancy", "of": {"defect": "Cu vacancy", "site": ["Cu", "2b", 0, 0, 0.5], "charge": 0}, "method": {"name": "r²SCAN supercell, relaxed in a fixed cell", "program": "dft", "known_error": "In 25 pure metals the vacancy's energy was 0.3 eV from the measured one on average and up to 1.1 eV off; no alloy or metallic compound was checked, and of magnetic compounds only two oxides, whose O vacancies were 0.3 and 0.9 eV too high."}, "notes": ["It is in a supercell of 48 atoms that repeats every 10.2 Å.", "In the compound the chemical potential of Cu is at most its element's, and wherever it is lower, the vacancy costs less by as much.", "An element's sites are numbered in the order in which the structure lists them.", "The values leave out spin–orbit coupling."], "structure": {"cell": {"a": 5.478, "c": 10.772}, "sites": [["Bi", "2a", 0, 0, 0], ["Cu", "2b", 0, 0, 0.5], ["Cu", "4d", 0, 0.5, 0.25], ["S", "8i", 0.2212, 0.2212, 0.3613]], "relaxed_in": "r²SCAN", "starting_structure": "a guess, made by putting other elements into another crystal's structure, and relaxing or resizing it with learned potentials"}, "values": {"formation_energy_with_its_atom_put_in_its_element_eV": 0.86, "the_same_with_no_atom_moved_eV": 1.54, "element_as": "fcc Cu (space group Fm-3m)", "change_of_net_moment_muB": 0.0}, "ground_state": {"method": "r²SCAN", "program": "dft", "energy_above_hull_meV_per_atom": 35, "magnetic_order": "none"}, "notes_on_the_results": {"notes": ["Of the sites that DFT relaxed, the cheapest is Cu1.", "Relaxing moves the nearest atoms: 4 S by 0.19 Å inwards on average. That counts only the distance from the site, and the whole move is up to 0.77 Å. The distances that shorten by 0.4 Å or more, to under 3.6 Å, are 2 S–S from 3.43 to 2.12 Å and 1 Cu–S from 4.30 to 3.60 Å.", "A learned potential (PET-OMat) gave DFT its first guesses. It also pushed the atoms around this vacancy to look for other minima, and the lowest that it reached in that way led DFT to a higher form. Also relaxed: Cu1 from a pushed guess, 0.18 eV higher (its largest move is S's 0.77 Å and its shortest new contact is S–S at 2.10 Å); Cu1 from the undistorted crystal, 0.54 eV higher (its largest move is Bi's 0.12 Å); Cu2 from its first guess, 0.56 eV higher (its largest move is S's 0.09 Å); Cu2 from a pushed guess, 0.61 eV higher. That comparison is only on the relaxation's coarser k-points."]}, "run_times": {"this_property": ["The learned potential PET-OMat, relaxations of a supercell with a vacancy (47 atoms, 2 defect positions): 47 s on 16 vCPUs (Intel Xeon).", "r²SCAN relaxation in a fixed cell, 6 runs (3×3×3 k-mesh): from 67 s (48 atoms, 5 steps) to 1.7 min (47 atoms, 6 steps) on 16 vCPUs (AMD EPYC), summing to 7.7 min.", "r²SCAN single point, 14 runs: from 34 s (8 atoms, 1,050 k-points) to 2.8 min (47 atoms, 175 k-points) on 16 vCPUs (AMD EPYC), summing to 20 min.", "r²SCAN single point (8 atoms, 162 k-points): 22 s on 4 vCPUs (AMD EPYC).", "Together these used 7.6 vCPU-hours.", "Its runs, timed or not, include those on the perfect crystal, but not any shared ones behind its element's energy."]}}